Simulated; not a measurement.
{"formula": "C7H10N2O2", "space_group": "P-1", "property": "band gap", "method": {"name": "HSE06, without phonons or spin–orbit coupling, but for the values that name the coupling", "program": "dft", "known_error": "In our tests on crystals of molecules or rare-gas atoms, HSE06's gap was 2 to 4.6 eV narrower than our G₀W₀'s and 3.8 narrower than one measured band gap, though 0.3 above one edge of absorption."}, "notes": ["HSE06's band edges were sought on its k-mesh, at points where the ground state's bands lie at or near their edges, and where its own levels pointed to a narrower gap. So a place that symmetry doesn't fix is usually taken from those bands, and is only rough.", "Coordinates of k are in the reciprocal axes of the conventional cell."], "values": {"band_gap_eV": 5.86, "gap_type": "indirect, but nearly direct", "valence_top_at": "Γ", "conduction_bottom_at": "near k = (0.33, 0.33, 0.25)", "least_direct_gap_eV": 5.88, "least_direct_gap_at": "Γ", "band_gap_with_spin_orbit_eV": 5.86}, "structure": {"cell": {"a": 5.886, "b": 6.059, "c": 10.677, "alpha": 90.46, "beta": 94.79, "gamma": 115.81}, "sites": [["C", "2i", 0.0273, 0.48, 0.208], ["C", "2i", 0.095, 0.8361, 0.3625], ["C", "2i", 0.1957, 0.43, 0.1212], ["C", "2i", 0.2162, 0.7092, 0.2871], ["C", "2i", 0.3223, 0.7073, 0.5018], ["C", "2i", 0.3767, 0.8681, 0.1867], ["C", "2i", 0.4075, 0.6853, 0.0966], ["H", "2i", 0.0747, 0.6724, 0.7345], ["H", "2i", 0.1111, 0.4718, 0.8445], ["H", "2i", 0.0873, 0.3245, 0.0354], ["H", "2i", 0.1209, 0.9063, 0.5601], ["H", "2i", 0.2775, 0.3193, 0.1697], ["H", "2i", 0.2663, 0.9538, 0.1389], ["H", "2i", 0.3931, 0.7342, -0.001], ["H", "2i", 0.4054, 0.31, 0.8837], ["H", "2i", 0.4488, 0.5366, 0.3767], ["H", "2i", 0.4452, -0.0131, 0.7718], ["O", "2i", 0.0376, 0.0674, 0.6796], ["O", "2i", 0.4072, 0.6718, 0.6049], ["N", "2i", 0.1624, 0.8233, 0.4864], ["N", "2i", 0.3616, 0.6491, 0.3868]], "relaxed_in": "r²SCAN+rVV10", "starting_structure": "a measured one from the Crystallography Open Database"}, "ground_state": {"method": "r²SCAN+rVV10", "program": "dft", "energy_above_hull_meV_per_atom": 112, "band_gap_eV": 4.77, "magnetic_order": "none"}, "notes_on_the_results": {"notes": ["Spin–orbit coupling doesn't change the gap in r²SCAN on this structure, and so is taken not to change HSE06's.", "The remaining notes are on the crystal's structure and ground state.", "Its volume ends 6% smaller than in the measured structure from which it began. The calculation leaves out thermal and zero-point expansion."]}, "run_times": {"this_property": ["HSE06 single point with band energies (42 atoms, 18 k-points, bands at 7 k-points): 69 s on 16 vCPUs (Intel Xeon).", "r²SCAN single point, 2 runs (42 atoms): 11 s (32 k-points) and 19 s (120 k-points) on 16 vCPUs (Intel Xeon).", "r²SCAN single point with band energies, 2 runs (42 atoms, 32 k-points): 9 s (bands at 37 k-points) and 14 s (bands at 134 k-points) on 16 vCPUs (Intel Xeon).", "r²SCAN+SOC single point with band energies (42 atoms, 32 k-points, with a search for the band edges over many further k-points): 16 s on 16 vCPUs (Intel Xeon).", "Together these used 37 vCPU-minutes.", "Of these, the runs added for a study of the band edges with spin–orbit coupling (methods run: r²SCAN, r²SCAN+SOC) used 18 vCPU-minutes.", "A calculation may also rest on runs that weren't added for it."]}}